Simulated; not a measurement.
{"formula": "BaFeSi4O10", "space_group": "P4/ncc", "property": "relaxed structure and ground state", "method": {"name": "PBE0", "program": "dft", "in_general": "The crystal is relaxed with density functional theory in a plane-wave PAW code, using PBE0, a hybrid functional with a quarter of exact exchange, with spin. DFT starts from a learned potential's guess (PET-MAD or PET-OMat) where that lies near the starting structure, and from the starting structure too where the guess goes far. A few collinear magnetic orders are tried wherever a moment survives, and the relaxation keeps the starting symmetry unless such an order lowers it. All this is at 0 K, for perfectly ordered crystals, without zero-point energy, spin–orbit coupling, a Hubbard U or long-range dispersion forces. Here r²SCAN relaxes each crystal first and searches its magnetic orders. PBE0 then relaxes it again on a coarser k-mesh, and its energy is corrected to the usual mesh by the change that r²SCAN shows between the two. In HSE06, where we tested it, that leaves an error of about 2 meV per atom in an insulator, and up to 20 in a metal. Where both functionals give a crystal no moments and a gap of over 0.15 eV, and r²SCAN shows that the coarser mesh displaces its structure, that is corrected in the same way."}, "structure": {"origin_choice": 2, "cell": {"a": 7.539, "c": 16.287}, "sites": [["Ba", "4b", 0.75, 0.25, 0], ["Fe", "4c", 0.25, 0.25, 0.0934], ["Si", "16g", 0.0161, 0.0679, 0.3449], ["O", "8f", 0.5304, 0.4696, 0.25], ["O", "16g", 0.0036, 0.219, 0.8623], ["O", "16g", 0.0219, 0.1159, 0.0916]], "relaxed_in": "PBE0", "starting_structure": "a measured one from the Crystallography Open Database", "before_relaxation": {"space_group": "P4/ncc", "origin_choice": 2, "cell": {"a": 7.516, "c": 16.077}, "sites": [["Ba", "4b", 0.75, 0.25, 0], ["Fe", "4c", 0.25, 0.25, 0.092], ["Si", "16g", 0.0191, 0.0646, 0.3452], ["O", "8f", 0.5258, 0.4742, 0.25], ["O", "16g", 0.0025, 0.2223, 0.8623], ["O", "16g", 0.0254, 0.1085, 0.09]]}}, "values": {"volume_Å3_per_atom": 14.46, "density_g_per_cm3": 3.34, "formation_energy_eV_per_atom": -2.844, "band_gap_eV": 5.15, "least_direct_gap_eV": 5.15, "magnetic_order": "antiferromagnetic", "net_spin_moment_μB_per_formula_unit": 0.0, "largest_atomic_spin_moment_μB": 3.46}, "measured": ["Measured at an unlisted temperature: a = 7.516 Å and c = 16.077 Å (Hazen and Burnham, American Mineralogist 59, 1166, 1974; COD 9000418). The relaxed volume is 1.9% larger. In the measured cell, the relaxed fractional coordinates put every atom within 0.07 Å of its measured place."], "notes_on_the_results": {"notes": ["Relaxed BaFeSi₄O₁₀: space group P4/ncc, 64 atoms in the primitive cell, 14.46 Å³ per atom, 3.34 g/cm³", "Neighbours: Ba has 8 O (4 at 2.73 and 4 at 2.96 Å) [4 more O at 3.58 Å]. Fe has 4 O at 2.00 Å [FeO₄ square]. Si has 4 O (1 at 1.59, 1 at 1.61 and 2 at 1.63 Å) [SiO₄ tetrahedron, angles 106 to 115°]. O1 has 2 Si at 1.61 Å (177° apart). O2 has 2 Si at 1.63 Å (151° apart) and 1 Ba at 2.96 Å. O3 has 1 Si at 1.59 Å, 1 Fe at 2.00 Å (Si–O–Fe 132°) and 1 Ba at 2.73 Å. The shortest Si–Si distance is 3.16 Å, Fe–Si 3.28 Å and Ba–Si 3.51 Å.", "Formation energy: −2.844 eV per atom, from bcc Ba (space group Im-3m), ferromagnetic bcc Fe (space group Im-3m), Si (space group Fd-3m) and O₂ molecules.", "Magnetism: undecided, since PBE0 can't rank its best parallel and opposed orders. The results here are for the one that is antiferromagnetic, with no net moment. Spins are parallel out to 6.14 Å, and opposed in all of the Fe–Fe pairs at 7.38 Å and in none at 7.54 Å. The spins form (001) layers 3.0 to 5.1 Å apart, two up and two down. The moments within atomic spheres, whose radii are about 0.4 of each atom's shortest bond and so grow with it, are Fe ±3.46, O3 ±0.04 μB. With these spins parallel, the net moment is 4.00 μB per formula unit, which counts the spin outside the spheres too. r²SCAN searched the magnetic orders from six collinear starts, and its best with opposed spins was then relaxed in PBE0 too. In PBE0 that lies within 0.1 meV per Fe of parallel spins, which is too little to rank them. The order that can't be ranked against this one has a net moment. In r²SCAN itself, the best order with opposed spins lies 0.2 meV per Fe below parallel spins.", "r²SCAN had relaxed the crystal to 14.37 Å³ per atom.", "Band gap (PBE0): 5.15 eV, direct, at Γ. The valence bands are as high at A, to within 0.01 eV. On this structure r²SCAN's gap is 2.07 eV, and direct, at a point near k = (0.38, 0.21, 0.25). Here k is in the reciprocal axes of the conventional cell."]}, "run_times": {"this_calculation": ["The learned potential PET-OMat, first guess at the structure, which DFT may not use (64 atoms): 10 s on 4 vCPUs (AMD EPYC).", "r²SCAN single point, 11 runs (64 atoms, spin-polarised): from 11 s (8 k-points, light settings) to 62 s (75 k-points) on 16 vCPUs (AMD EPYC), summing to 4.8 min.", "r²SCAN single point, 3 runs (64 atoms): from 14 s (8 k-points, light settings) to 34 s (4 k-points, spin-polarised) on 4 vCPUs (AMD EPYC), summing to 81 s.", "r²SCAN relaxation (64 atoms, 18 k-points, spin-polarised, 6 steps): 29 s on 16 vCPUs (AMD EPYC).", "PBE0 single point, 2 runs (64 atoms, 4 k-points, spin-polarised): 42 to 48 s each on 32 vCPUs (Intel Xeon).", "PBEsol+U single point, 4 runs (64 atoms, 4 k-points, spin-polarised): 17 to 19 s each on 4 vCPUs (AMD EPYC), summing to 72 s.", "PBEsol+U search for the lowest filling of the orbitals, 2 runs (64 atoms, 4 k-points, spin-polarised, light settings): 62 to 94 s each on 16 vCPUs (AMD EPYC).", "PBE0 single point, 2 runs (64 atoms, 4 k-points, spin-polarised): 2.8 to 6.8 min each on 32 vCPUs.", "PBE0 relaxation, 2 runs (64 atoms, 4 k-points, spin-polarised, 6 steps): 90 s to 2.6 min each on 32 vCPUs.", "r²SCAN single point with band energies, 2 runs (64 atoms, 75 k-points, spin-polarised): 44 s (bands at 18 k-points) and 59 s (bands at 35 k-points) on 16 vCPUs (AMD EPYC).", "PBE0 single point with band energies (64 atoms, 8 k-points, bands at 4 k-points, spin-polarised): 2.3 min on 32 vCPUs (AMD EPYC).", "Together these used 12 vCPU-hours."]}}